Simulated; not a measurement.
{"fragment": "CH2", "formula": "CH2", "covered_by": "(Cp)*, 3 in the cell, or 1.9 a nm²", "abbreviations": {"Cp": "cyclopentadienyl, C5H5"}, "face": "Ru(0001)", "about": "Part of a network of reactions for the thermal atomic layer deposition of Ru on itself. The slab was cut from the crystal at rev-vdW-DF2's lattice (a = 2.711, c = 4.276 Å), and is 6.4 Å thick, with its lowest 50% of atoms held. In rev-vdW-DF2's tests of this slab with Cl, CO and an adatom, a finer k-mesh than the energies' moved an energy of adsorption by up to 0.01 eV (0.5%), a wider cell (where the site was the same) by 0.01 eV (0.6%), and more held layers by 0.07 eV (3.3%), where the percentages are of those energies' mean size.", "method": "Plane-wave PAW DFT in our DFT code. rev-vdW-DF2 made the structures and vibrations, from starts that learned potentials proposed, and r²SCAN+rVV10, optB88-vdW and RPBE are single points on those structures. optB88-vdW is close kin to rev-vdW-DF2, so their agreement shows little. RPBE has no dispersion, so it binds large fragments too weakly, to the slab and to each other. A star marks what is adsorbed. Energies are electronic, with no zero-point energy unless they say so. PET-MAD ran with D3 dispersion. The slab is Ru100, with its lowest 50 atoms held, in a cell of 1.59 nm² by 22.5 Å, with a dipole correction. Its k-mesh is 2×2 shifted for structures and 3×3 shifted for energies, which are extrapolated from a Gaussian smearing of 0.2 eV. Each energy had a search for lower electronic states. rev-vdW-DF2's also tested for a magnet, and the other methods have spin only where it found one. In a bond or a structure the slab's atoms are marked (s) and the layer's (l), and z is from the slab's highest atom under the layer alone. Atoms count as bonded within 1.22 times the sum of their covalent radii plus 0.1 Å, and hollows of different stacking aren't told apart. Wavenumbers are with the slab held still, so by the reduced mass the stretch of a bond to one of its atoms is too low, by up to about half where that atom is much the lighter. The layer is held still too, so the stretch of a heavy atom's bond to one of its light atoms can be several times too low. The layer's copies are spectators, and whatever the equation names is added to them. Every structure has that same count, which stay whole on the slab but are arranged anew, and its energy is taken against the layer alone, as its own search arranged it, which needn't be the lowest way. What is added can squeeze the spectators into the rest of a small cell, which can cost more than on a wide face at this coverage. Only a metal atom that is added, bare or in a complex, may bond to spectators, and not if one of its ligands is their like. Any other bond to one counts as another species, and so as another step. Whether such a layer would form, or last at a process's temperature, isn't tested here.", "the_layer_alone_in_rev-vdW-DF2": {"copies_by_their_bonds": {"C to 1 Ru (×5)": 3}}, "known_errors": ["Against 9 binding energies of H, O and small molecules on Ru, Rh and Ir, derived from measurements, the mean absolute error was 0.33 eV (29% of the mean size) in rev-vdW-DF2, 0.49 (43%) in r²SCAN+rVV10, 0.33 (29%) in optB88-vdW and 0.29 (25%) in RPBE. In rev-vdW-DF2, all of them were too strong. RPBE's error is mostly that of NH₃ and two alkanes, which it binds too weakly or not at all. In rev-vdW-DF2, 7 differences between them of over 0.2 eV (0.61 on average) were 25% off, and 100% had the right sign. So rev-vdW-DF2 missed our pass mark (0.2 eV and 25%, with differences under 50% off and 85% right in sign). Trends between faces are barely tested. No measured case had a halogen, a precursor or a large ligand, or was on Mo or a compound.", "That check is of clean faces. Among spectators only two values were checked, water's binding among O on Ru and CO's barrier to burning among O on Rh (with 0.44 of a layer, against the measured 0.5), and the mean absolute error was 0.18 eV (20% of the mean size) in rev-vdW-DF2, 0.33 (37%) in r²SCAN+rVV10, 0.18 (21%) in optB88-vdW and 0.27 (30%) in RPBE. These are too few for a pass.", "A lower arrangement may exist. A fragment that is no step's reactant has seldom had such a start.", "Of 161 random states and tops on covered faces, a search twice as long from another seed found one lower by over 0.1 eV for 29 (18%), by 1.12 eV at most, and only a higher one for 25. It found one for 1 of the 2 that had none.", "In 14 random cases with no spin in the narrower cells, VASP's r²SCAN+rVV10 gave the saddles' heights over their two ends within 0.008 eV of this program's on average (1.0% of their mean size), and 0.04 eV at worst."], "search": "The learned potential PET-MAD relaxed 73 starts, and then 32 changes to the lowest. Some were set aside, as a spectator broke up (10 starts); it bonded to a spectator (3 starts). Another learned potential relaxed the lowest again. DFT relaxed 4 of the proposed structures.", "reaction": "CH4(g) → CH2* + H2(g)", "its_energy_eV": {"covered": {"rev-vdW-DF2": 0.5, "r²SCAN+rVV10": 0.48, "optB88-vdW": 0.6, "RPBE": 1.11, "range": "0.63 eV, 94% of their mean size (0.12 eV without RPBE)", "signs": "agree"}, "clean": {"rev-vdW-DF2": 0.4, "r²SCAN+rVV10": 0.37, "optB88-vdW": 0.51, "RPBE": 0.94}}, "rise_from_the_clean_face_eV": {"rev-vdW-DF2": 0.1, "r²SCAN+rVV10": 0.11, "optB88-vdW": 0.09, "RPBE": 0.17, "range": "0.08 eV, 68% of their mean size (0.02 eV without RPBE)", "signs": "agree"}, "in_rev-vdW-DF2": {"bonded": "C to 3 Ru; H to 1 Ru", "bonded_on_the_clean_face": "C to 3 Ru; H to 1 Ru", "bonds_to_the_slab_Å": {"C1–Ru(s)": [2.06, 2.08, 2.17], "H3–Ru(s)": [1.82]}, "own_bonds_Å": {"C1–H2": 1.1, "C1–H3": 1.22}, "bader_charge_e": -0.5, "bader_charges_e": {"C1": -0.52, "H2": 0.06, "H3": -0.04}, "work_function_eV": {"the_layer_alone": 3.97, "with_it": 3.9}, "wavenumbers_cm-1": "302 372 423 505 646 670 1516 1869 2936", "to_the_nearest_spectators_Å": ["H3–H(l) 2.73", "C1–H(l) 2.94", "H2–H(l) 3.13"], "structure_Å": "C1 0.00 0.00 1.33; H2 0.39 0.24 2.33; H3 -0.99 -0.62 1.68; Ru(s) 1.32 -0.86 -0.02; Ru(s) -0.09 1.54 -0.04; Ru(s) -1.43 -0.84 -0.07; H(l) -3.34 0.55 2.41; H(l) 0.60 -2.62 2.53; H(l) 0.86 3.32 2.56"}, "notes": ["Some of the clean face's values are from a cell of another width."], "run_times": ["a search for a fragment's layers with the learned potential PET-MAD (180 atoms): 3,117 s on 16 vCPUs (AMD EPYC).", "anneals by molecular dynamics, and relaxations with a learned potential, and not DFT (130 atoms): 112 s on one shared H100.", "relaxations with a learned potential, and not DFT, 2 runs (130 to 133 atoms): 1 to 2 s each on one shared H100.", "rev-vdW-DF2 relaxation of a slab in our DFT code, 8 runs (130 to 133 atoms): 353 to 1,320 s each on 16 vCPUs (AMD EPYC, Intel Xeon).", "rev-vdW-DF2 single point on a slab in our DFT code, with a search for lower electronic states, 4 runs (130 to 133 atoms): 76 to 1,208 s each on 16 vCPUs (AMD EPYC).", "a search for a fragment's poses with the learned potential PET-MAD (103 atoms): 221 s on 16 vCPUs (Intel Xeon).", "a search for a fragment's poses among spectators with the learned potential PET-MAD (133 atoms): 525 s on 16 vCPUs (AMD EPYC).", "r²SCAN+rVV10 single point on a slab in our DFT code, with a search for lower electronic states, 2 runs (130 to 133 atoms): 433 to 624 s each on 16 vCPUs (AMD EPYC, Intel Xeon).", "optB88-vdW single point on a slab in our DFT code, with a search for lower electronic states, 2 runs (130 to 133 atoms): 98 to 132 s each on 16 vCPUs (AMD EPYC).", "RPBE single point on a slab in our DFT code, with a search for lower electronic states, 2 runs (130 to 133 atoms): 126 to 355 s each on 16 vCPUs (AMD EPYC, Intel Xeon).", "rev-vdW-DF2 force constants of an adsorbate by finite differences in our DFT code (133 atoms): 608 s on 16 vCPUs (AMD EPYC)."]}